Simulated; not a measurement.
{"formula": "C28H26N4NiO10", "space_group": "P-1", "property": "magnetic ground state among collinear orders", "method": {"name": "r²SCAN+rVV10", "program": "dft", "known_error": "On insulators without a U in our tests, it told rightly whether a magnet has a net moment or is an antiferromagnet in 124 of 135, missed measured ordered moments by 0.4 μB on average, and gave an order to 9 of 22 that really have none. Its competing phases and elements may have used any of our builds. Put on one zero, their energies agreed within 0.13 meV per atom in nine of ten, but about one magnetic run in fifty ended in another state."}, "notes": ["The moments are spins alone, and a site's is that within a sphere whose radius is about 0.4 of its atom's shortest bond.", "A label such as N1 counts that element's sites, in the structure's order.", "Without a U, the gap in r²SCAN+rVV10 of a compound with moments on an open d shell can be several times too narrow."], "caution": "Some of these results are doubtful; see the notes after them.", "structure": {"cell": {"a": 7.745, "b": 9.528, "c": 9.771, "alpha": 76.6, "beta": 71.56, "gamma": 85.95}, "sites": [["N", "2i", 0.002, 0.912, 0.2113], ["N", "2i", 0.3295, 0.8658, 0.5629], ["H", "2i", -0.0093, 0.5161, 0.1826], ["H", "2i", 0.0162, 0.7444, 0.6065], ["H", "2i", 0.195, 0.6464, 0.2648], ["H", "2i", 0.2476, 0.2986, 0.4712], ["H", "2i", 0.2487, 0.1879, 0.727], ["H", "2i", 0.2215, 0.8347, 0.8914], ["H", "2i", 0.254, 1.0005, 0.1689], ["H", "2i", 0.2307, 0.8043, 0.6448], ["H", "2i", 0.3247, 0.4811, 0.7498], ["H", "2i", 0.3557, 0.9667, 0.844], ["H", "2i", 0.3833, 0.6587, 0.8525], ["H", "2i", 0.4155, 0.2125, 0.0616], ["H", "2i", 0.4284, 0.9045, 0.5935], ["Ni", "1a", 0, 0, 0], ["C", "2i", 0.0139, 0.7925, 0.4952], ["C", "2i", 0.0604, 0.2676, 0.0866], ["C", "2i", 0.1281, 0.4788, 0.1753], ["C", "2i", 0.1338, 0.2325, 0.5474], ["C", "2i", 0.1355, 0.1705, 0.6901], ["C", "2i", 0.1448, 0.9352, 0.2521], ["C", "2i", 0.1566, 0.8787, 0.3933], ["C", "2i", 0.1897, 0.3549, 0.1199], ["C", "2i", 0.2403, 0.5506, 0.2218], ["C", "2i", 0.3195, 0.9176, 0.4271], ["C", "2i", 0.3668, 0.3062, 0.1076], ["C", "2i", 0.4156, 0.498, 0.2147], ["C", "2i", 0.4627, 0.4327, 0.7317], ["C", "2i", 0.4786, 0.3771, 0.1561], ["O", "2i", 0.107, 0.7197, 0.8475], ["O", "2i", 0.1267, 0.1834, 0.0008], ["O", "2i", 0.2597, 0.9135, 0.9268], ["O", "2i", 0.4373, 1.0001, 0.3306], ["O", "2i", 0.4955, 0.6679, 0.329]], "relaxed_in": "r²SCAN+rVV10", "starting_structure": "a measured one from the Crystallography Open Database"}, "values": {"magnetic_order": "ferromagnetic", "kind_of_order_is_decided_in_this_method": false, "net_moment_μB_per_formula_unit": 2.0, "magnetisation_T": 0.035, "site_moments_μB": {"N1": 0.04, "Ni": 1.65, "O2": 0.04}}, "ground_state": {"method": "r²SCAN+rVV10", "program": "dft", "energy_above_hull_meV_per_atom": 183}, "notes_on_the_results": {"notes": ["The magnetic order is undecided, since the lowest states are too close to rank with confidence. One of them has opposed spins and no net moment, and the values are for another. The spins lie 7.7 Å or more apart and hardly couple, so they would be paramagnetic at all but the lowest temperatures.", "This is the lowest state found from nine collinear starts. With the full k-points, and relaxed only where that promised a gain, the best other state, in which the share of Ni–Ni pairs that are opposed is all at 7.74 Å, none at 9.53 Å and none at 9.77 Å, lies within 0.1 meV per Ni of it.", "Removing the spin costs 1.8 eV with no atom moved, so that wasn't relaxed."]}}